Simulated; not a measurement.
{"formula": "Co2Zr3B2N3", "space_group": "I4/mmm", "property": "relaxed structure and formation energy", "method": {"name": "r²SCAN", "program": "dft", "known_error": "On compounds other than oxides and halides in our tests, it missed measured formation enthalpies by 0.06 eV per atom and volumes by 1.6% on average. Its competing phases and elements may have used any of our builds. Put on one zero, their energies agreed within 0.13 meV per atom in nine of ten, but about one magnetic run in fifty ended in another state."}, "notes": ["A learned potential took the relaxation's first steps, and DFT finished it. No distortion of lower symmetry was looked for, except any that an order of spins or orbitals brings, so the crystal may be unstable against one.", "The hull is built from a list of measured and predicted phases of these elements, in the same method. Most of those were relaxed by a learned potential and then loosely by DFT, which in a few left the potential's cell as it was.", "In our tests the cohesive energies of 22 transition metals missed by 0.4 eV per atom on average, and a compound carries its elements' errors in proportion.", "The states at the Fermi level are averaged over about 0.1 eV.", "A label such as Zr1 counts that element's sites, in the structure's order.", "Our list of phases has no other structure of this formula, so none was compared.", "r²SCAN puts the magnetic metals Cr, Fe and Co too low in energy beside many of their compounds, so this crystal's energy above the hull may be too high."], "values": {"formation_energy_eV_per_atom": -1.236, "energy_above_hull_meV_per_atom": 72, "cohesive_energy_eV_per_atom": 6.56, "band_gap_eV": 0.0, "states_at_fermi_level_per_eV_per_atom": 0.42, "unenhanced_sommerfeld_coefficient_mJ_per_K2_per_mol_of_atoms": 0.99, "density_g_per_cm3": 7.13, "volume_Å3_per_atom": 10.6, "magnetic_order": "none", "dimensions_of_bonding": 3, "is_polar": false, "nearest_neighbours_Å": {"B–N": 1.52, "Co–B": 2.01, "Zr–N": 2.13}, "neighbours": {"Co": "4 B at 2.01 Å, 4 Co at 2.36 Å and 4 Zr at 2.81 Å [CoB₄ tetrahedron]", "Zr1": "6 N (2 at 2.13 and 4 at 2.36 Å) and 12 Zr (4 at 3.33 and 8 at 3.44 Å) [ZrN₆ octahedron, uneven bonds]", "Zr2": "5 N (4 at 2.39 and 1 at 2.50 Å), 4 B at 2.62 Å, 4 Co at 2.81 Å and 8 Zr (4 at 3.33 and 4 at 3.44 Å) [1 more B at 3.39 Å]", "B": "1 N at 1.52 Å, 4 Co at 2.01 Å and 4 Zr at 2.62 Å", "N1": "6 Zr (4 at 2.36 and 2 at 2.50 Å)", "N2": "1 B at 1.52 Å and 5 Zr (1 at 2.13 and 4 at 2.39 Å)"}, "lowest_mixture_of_other_formulas": [{"formula": "ZrN", "space_group": "P6_3/mmc", "share_of_atoms": 0.467, "formation_energy_eV_per_atom": -1.953, "structure_is_from": "our own calculations"}, {"formula": "ZrB2", "space_group": "P6/mmm", "share_of_atoms": 0.2, "formation_energy_eV_per_atom": -1.063, "structure_is_from": "the Materials Project"}, {"formula": "Co", "share_of_atoms": 0.2}, {"formula": "BN", "space_group": "P6_3/mmc", "share_of_atoms": 0.133, "formation_energy_eV_per_atom": -1.379, "structure_is_from": "the Materials Project"}], "energy_above_that_mixture_meV_per_atom": 72}, "structure": {"cell": {"a": 3.333, "c": 19.081}, "sites": [["Co", "4d", 0, 0.5, 0.25], ["Zr", "2a", 0, 0, 0], ["Zr", "4e", 0, 0, 0.3689], ["B", "4e", 0, 0, 0.1911], ["N", "2b", 0, 0, 0.5], ["N", "4e", 0, 0, 0.1116]], "relaxed_in": "r²SCAN", "before_relaxation": {"source": "a calculated one from the Alexandria database", "space_group": "I4/mmm", "cell": {"a": 3.356, "c": 19.227}, "sites": [["Co", "4d", 0, 0.5, 0.25], ["Zr", "2a", 0, 0, 0], ["Zr", "4e", 0, 0, 0.3703], ["B", "4e", 0, 0, 0.1907], ["N", "2b", 0, 0, 0.5], ["N", "4e", 0, 0, 0.1119]]}}, "notes_on_the_results": {"notes": ["Through its 6 N, Zr1 shares edges with 12 Zr, and corners with 4 Zr (Zr–N–Zr 180°). Through its 5 N, Zr2 shares edges with 8 Zr, and corners with 5 Zr (Zr–N–Zr 162 to 180°). That count leaves out Co and B.", "The formation energy is relative to ferromagnetic fcc Co (lower in r²SCAN than its usual form), ω-Zr (lower in r²SCAN than its usual form), α-rhombohedral B and N₂ molecules.", "The ZrN in the mixture lies 16 meV per atom below a measured form, which is in space group Fm-3m (COD 1538058).", "No lower state came from starting with parallel or opposed spins."]}, "run_times": {"relaxation_and_ground_state": ["The learned potential PET-OMat, first guess at the structure, which DFT may not use (10 atoms): 10 s on 4 vCPUs (Intel Xeon).", "r²SCAN single point, 11 runs (10 atoms): from 9 s (400 k-points, light settings) to 29 s (400 k-points, spin-polarised, light settings) on 4 vCPUs (Intel Xeon), summing to 3.4 min.", "r²SCAN single point, 6 runs (20 atoms, spin-polarised, light settings): from 20 s (200 k-points) to 43 s (196 k-points) on 16 vCPUs (Intel Xeon), summing to 2.9 min.", "r²SCAN relaxation (10 atoms, 400 k-points, 6 steps): 27 s on 4 vCPUs (Intel Xeon).", "r²SCAN single point with band energies (10 atoms, 400 k-points, bands at 198 k-points): 12 s on 16 vCPUs (Intel Xeon).", "Together these used 65 vCPU-minutes."]}}